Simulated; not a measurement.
{"formula": "Mn5Ir", "space_group": "Cmmm", "property": "electric field gradients and quadrupole couplings", "method": {"name": "r²SCAN", "program": "dft", "known_error": "These runs use the DFT code's usual PAW data, as the ground state did."}, "notes": ["The gradients are for atoms at rest. Vzz is the tensor's principal value of largest size. A coupling is the size of eQVzz/h, for the isotope's tabulated quadrupole moment Q (Stone, IAEA, INDC(NDS)-0833, 2021). A site's number counts its element's sites in the structure's order.", "Spin–orbit coupling is left out, which can move the gradients at and beside Ir. In our tests it moved some heavy elements' by next to nothing, and Bi's in Bi₂Se₃ by over half.", "The gradients are those of the magnetic state, whose order, uneven filling of the orbitals or slight distortion can give a site a gradient or an asymmetry that the structure's symmetry forbids. Where it makes a site's atoms differ, the largest is given. An NQR line leaves out the hyperfine field of that order, which would split it.", "The remaining notes are on the crystal's structure and ground state.", "A non-collinear magnetic order, of which none was calculated, may be lower.", "r²SCAN can give a metal moments that are too large, or that the real one lacks, and can choose the wrong order.", "r²SCAN's large moments on Mn made several metals' volumes over 5% too large in our tests."], "caution": "Some of these results are doubtful; see the notes after them.", "values": {"sites": {"Mn1": {"Vzz_1e21_V_per_m2": 4.22, "asymmetry": 0.2, "isotope": "55Mn", "quadrupole_coupling_size_MHz": 33.7, "highest_NQR_line_MHz": 10.0}, "Mn2": {"Vzz_1e21_V_per_m2": -2.19, "asymmetry": 0.47, "isotope": "55Mn", "quadrupole_coupling_size_MHz": 17.5, "highest_NQR_line_MHz": 5.05}, "Mn3": {"Vzz_1e21_V_per_m2": 2.12, "asymmetry": 0.83, "isotope": "55Mn", "quadrupole_coupling_size_MHz": 16.9, "highest_NQR_line_MHz": 4.59}, "Ir": {"Vzz_1e21_V_per_m2": -6.61, "asymmetry": 0.17, "Vzz_axis": "along a", "isotope": "191Ir", "quadrupole_coupling_size_MHz": 130, "highest_NQR_line_MHz": 65.5}}}, "structure": {"cell": {"a": 3.823, "b": 11.395, "c": 3.871}, "sites": [["Mn", "2a", 0, 0, 0], ["Mn", "4i", 0, 0.3381, 0], ["Mn", "4j", 0, 0.1643, 0.5], ["Ir", "2c", 0.5, 0, 0.5]], "relaxed_in": "r²SCAN", "starting_structure": "a calculated one from the Alexandria database"}, "ground_state": {"method": "r²SCAN", "program": "dft", "energy_above_hull_meV_per_atom": 12, "magnetic_order": "ferrimagnetic", "kind_of_order_is_decided_in_this_method": false}, "notes_on_the_results": {"notes": ["By Löwdin's projections in the DFT code, Ir's d orbitals hold 8.22 electrons, and dxy + dx²−y² − (dxz + dyz)/2 − dz² is +0.03, with z along the axis of Vzz. These counts move charge from anions to cations, so they compare only between sites with like neighbours, and to about 0.03 electron. A positive imbalance makes Vzz more positive, but uneven p orbitals, which aren't counted, often outweigh it.", "The gradient at Ir is less sure than the known error says.", "At Mn1, Mn2 and Mn3, a coarser mesh of k-points may change the gradient by up to a quarter, or by 0.04 × 10²¹ V/m² where it is small.", "Where the asymmetry is near 1, Vzz's sign and axis say little.", "The remaining notes are on the crystal's structure and ground state.", "The magnetic order is undecided, since the lowest states are too close to rank with confidence."]}, "run_times": {"this_property": ["r²SCAN single point with electric field gradients (6 atoms, 4,500 k-points, spin-polarised): 98 s on 16 vCPUs (Intel Xeon).", "r²SCAN single point with electric field gradients on a coarser k-mesh as a check (6 atoms, 2,112 k-points, spin-polarised): 3.5 min on 4 vCPUs (Intel Xeon).", "r²SCAN single point (6 atoms, 972 k-points, spin-polarised): 45 s on 4 vCPUs (AMD EPYC).", "Together these used 43 vCPU-minutes."]}}